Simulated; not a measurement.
{"formula": "La6Te3SeS2", "space_group": "C2/m", "property": "band gap", "method": {"name": "HSE06, without phonons or spin–orbit coupling, but for the values that name the coupling", "program": "dft", "known_error": "In our tests HSE06 closed several narrow gaps, of up to 0.3 eV, and an optical one of 0.75 eV. A zero can also be false where the real crystal has a lower symmetry."}, "notes": ["The calculation keeps the crystal's symmetry, so it could miss a gap that needs orbitals or charges to order, or atoms to pair."], "structure": {"cell": {"a": 7.536, "b": 13.052, "c": 7.701, "beta": 109.03}, "sites": [["La", "4i", 0.2294, 0, 0.7126], ["La", "8j", 0.2424, 0.3292, 0.715], ["Te", "2a", 0, 0, 0], ["Te", "4g", 0, 0.3363, 0], ["Se", "2d", 0, 0.5, 0.5], ["S", "4h", 0, 0.1671, 0.5]], "relaxed_in": "r²SCAN+rVV10", "starting_structure": "a calculated one from the Alexandria database"}, "values": {"band_gap_eV": 0.0, "band_gap_with_spin_orbit_eV": 0.0}, "ground_state": {"method": "r²SCAN+rVV10", "program": "dft", "energy_above_hull_meV_per_atom": 3, "band_gap_eV": 0.0, "band_gap_with_spin_orbit_eV": 0.0, "magnetic_order": "none"}, "notes_on_the_results": {"notes": ["When HSE06 is made self-consistent with spin–orbit coupling, there is still no gap."]}, "run_times": {"this_property": ["HSE06 single point with band energies (12 atoms, 36 k-points, bands at 8 k-points): 30 s on 16 vCPUs (AMD EPYC).", "r²SCAN+SOC single point with band energies (12 atoms, 84 k-points, with a search for the band edges over many further k-points): 81 s on 16 vCPUs (AMD EPYC).", "HSE06+SOC single point with band energies (12 atoms, 36 k-points, bands at 3 k-points): 3.8 min on 32 vCPUs (AMD EPYC).", "r²SCAN single point (12 atoms, 3×3×3 k-mesh): 16 s on 4 vCPUs (AMD EPYC).", "r²SCAN single point (12 atoms, 256 k-points): 19 s on 16 vCPUs (AMD EPYC).", "r²SCAN single point with band energies (12 atoms, 135 k-points, bands at 189 k-points): 22 s on 16 vCPUs (AMD EPYC).", "Together these used 2.7 vCPU-hours."]}}